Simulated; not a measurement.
{"formula": "Ce2PO2", "space_group": "P-3m1", "property": "optical response and colour of a metal", "method": {"name": "r²SCAN", "program": "dft", "known_error": "In our tests on 21 metals, its reflectance near 633 nm missed the measured one by 4 percentage points in the median, but by 19 to 28 in copper, TiN and AuAl₂, and in an earlier test by 38 in VN."}, "notes": ["The spectrum is that of independent particles, without local fields or spin–orbit coupling. The free electrons' damping isn't calculated, but taken as 0.1 eV. The transitions between bands are smeared by 0.1 eV, and their lifetimes, which would smooth peaks and dips, are left out.", "A reflectance is a flat surface's at normal incidence, and the colour is that of its mirror reflection in daylight. They and ε are means over polarisations. The film is free-standing and has that mean ε, and the sunlight is AM1.5G. The sphere is far smaller than the wavelength, and a value for a range is a mean over photon energy. The dip is the lowest clear local minimum from 390 to 750 nm, and its place is only rough.", "These are the figures of the magnetic order that is given, and can change much with that order. The plasma energy and colour can be far off if the moments are false. Correlation, which makes the electrons of a narrow f band heavier, is left out, so the real plasma energies are probably lower. r²SCAN misplaces the f levels of Ce, so the transitions from or to them are unreliable.", "The lowest plasmon is taken as the first energy at which ε₁ rises through zero with an ε₂ under 2, or under 5 if that zero is sharp. The strongest peak of energy loss can lie far higher. Over 8 eV ε₁ often grazes zero, so the plasmon can be many eV wide, and another zero could have counted. Its energy hasn't been tested against measurement.", "The remaining notes are on the crystal's structure and ground state.", "r²SCAN leaves the 4f electron of trivalent Ce at the Fermi level, which can make an insulator a metal. A partly filled 4f shell has several states in r²SCAN, and a calculation can end in one that is up to 0.1 eV per atom above the lowest.", "Without a U, r²SCAN can turn an insulating oxide or halide with moments into a metal.", "r²SCAN can give a metal moments that are too large, or that the real one lacks, and can choose the wrong order."], "caution": "The crystal's structure or ground state is in some doubt; see the notes after the results.", "structure": {"cell": {"a": 3.95, "c": 6.781}, "sites": [["Ce", "2d", "1/3", "2/3", 0.2756], ["P", "1a", 0, 0, 0], ["O", "2d", "1/3", "2/3", 0.6234]], "relaxed_in": "r²SCAN", "starting_structure": "a guess, made by putting other elements into another crystal's structure, and relaxing or resizing it with learned potentials"}, "values": {"unscreened_plasma_energy_of_free_electrons_eV": 0.52, "least_unscreened_plasma_energy_over_polarisations_eV": 0.05, "polarisation_of_plasmon_and_onset": "across c", "lowest_plasmon_eV": 14.69, "interband_onset_eV": null, "reflectance_percent": {"450 nm": 34, "550 nm": 37, "633 nm": 35, "650 nm": 37}, "permittivity_at_633_nm": {"ε1": 7.4, "ε2": 9.1}, "dip_in_reflectance": {"wavelength_nm": 610, "reflectance_percent": 33}, "interband_ε2": {"0.5 eV": 4.2, "0.75 eV": 1.6, "1 eV": 1.2, "1.25 eV": 1.1, "1.5 eV": 4.8, "2 eV": 8.4, "3 eV": 4.3, "5 eV": 4.7}, "colour_CIELAB": {"L*": 67, "a*": -8, "b*": 3, "C*": 8}, "sunlight_absorbed_by_an_opaque_piece_percent": 67, "daylight_through_a_10_nm_film_percent": 39, "width_of_hyperbolic_range_eV": 0.0, "absorption_of_a_small_sphere_in_water_um2_per_um3": {"400 to 700 nm": 19, "700 to 1350 nm": 1.7}, "mean_interband_ε2_from_800_to_2500_nm": 1.9}, "ground_state": {"method": "r²SCAN", "program": "dft", "energy_above_hull_meV_per_atom": 0, "magnetic_order": "antiferromagnetic", "kind_of_order_is_decided_in_this_method": false}, "notes_on_the_results": {"notes": ["The free electrons' plasma energy is 0.52 eV (0.6 across c and 0.0 along c). The plasmon is given for light polarised across c, where the crystal conducts best. That polarisation's ε₁ first rises through zero at 0.23 eV, but with an ε₂ of 5.1 that is too damped to count as a plasmon. The lowest zero that is sharp, or has little loss, is the plasmon at 14.69 eV.", "Up to 8 eV, the mean ε₂ of the transitions between bands has local peaks of 12 at 1.8 eV, 12 at 2.4 eV and 10 at 7.6 eV. For light polarised across c, the ε₂ of the transitions between bands is already over 1 at 0.3 eV, the lowest energy that is looked at, so no onset is given. A clear window, in which it stays under 1 just above the plasmon, is looked for only where the plasmon lies under 5 eV.", "At 633 nm, depending on the polarisation, it reflects 33% across c and 38% along c, a contrast of 4 points by the unrounded values.", "Between 0.5 and 5 eV, a small sphere of it in water absorbs with its most prominent peak at 2.80 eV, where its cross-section for each volume is 36 μm² per μm³ and ε is −1.2 + 4.6i for the polarisation that absorbs most. The sphere's plasmon needs ε₁ near −3.5 and a small ε₂.", "From 2.45 eV to 2.88 eV, ε₁ is negative for one polarisation and positive for another, and that is the widest of several such stretches. But to count as hyperbolic it has to be larger in size than ε₂ in both, and no such range is 0.05 eV wide. Within that stretch it comes nearest at 2.78 eV, where ε is 1.9 + 6.5i across c and −1.5 + 4.9i along c.", "The remaining notes are on the crystal's structure and ground state.", "The magnetic order is undecided, since the lowest states are too close to rank with confidence."]}, "run_times": {"this_property": ["r²SCAN single point with independent-particle optics (10 atoms, 676 k-points, 102 empty bands, k·p interpolation between the k-points, spin-polarised): 10 min on 16 vCPUs (Intel Xeon)."]}}